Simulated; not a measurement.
{"formula": "Ca2Ag2Zn15", "space_group": "R-3m", "property": "optical response and colour of a metal", "method": {"name": "r²SCAN", "program": "dft", "known_error": "In our tests on 21 metals, its reflectance near 633 nm missed the measured one by 4 percentage points in the median, but by 19 to 28 in copper, TiN and AuAl₂, and in an earlier test by 38 in VN."}, "notes": ["The spectrum is that of independent particles, without local fields or spin–orbit coupling. The free electrons' damping isn't calculated, but taken as 0.1 eV. The transitions between bands are smeared by 0.1 eV, and their lifetimes, which would smooth peaks and dips, are left out.", "A reflectance is a flat surface's at normal incidence, and the colour is that of its mirror reflection in daylight. They and ε are means over polarisations. The film is free-standing and has that mean ε, and the sunlight is AM1.5G. The sphere is far smaller than the wavelength, and a value for a range is a mean over photon energy.", "The lowest plasmon is taken as the first energy at which ε₁ rises through zero with an ε₂ under 2, or under 5 if that zero is sharp. The strongest peak of energy loss can lie far higher. Over 8 eV ε₁ often grazes zero, so the plasmon can be many eV wide, and another zero could have counted. Its energy hasn't been tested against measurement."], "values": {"unscreened_plasma_energy_of_free_electrons_eV": 5.17, "least_unscreened_plasma_energy_over_polarisations_eV": 4.61, "polarisation_of_plasmon_and_onset": "along c", "lowest_plasmon_eV": 11.45, "interband_onset_eV": null, "reflectance_percent": {"450 nm": 69, "550 nm": 67, "633 nm": 68, "650 nm": 69}, "permittivity_at_633_nm": {"ε1": -13, "ε2": 21}, "interband_ε2": {"0.5 eV": 112, "0.75 eV": 74, "1 eV": 54, "1.25 eV": 37, "1.5 eV": 28, "2 eV": 20, "3 eV": 12, "5 eV": 4.4}, "plasmonic_quality_−ε1/ε2_at_633_nm": 0.62, "colour_CIELAB": {"L*": 86, "a*": 0, "b*": -1, "C*": 1}, "sunlight_absorbed_by_an_opaque_piece_percent": 26, "daylight_through_a_10_nm_film_percent": 18, "width_of_hyperbolic_range_eV": 0.0, "absorption_of_a_small_sphere_in_water_um2_per_um3": {"400 to 700 nm": 12, "700 to 1350 nm": 3.1}, "mean_interband_ε2_from_800_to_2500_nm": 56}, "structure": {"cell": {"a": 9.049, "c": 12.969}, "sites": [["Ca", "6c", 0, 0, 0.3435], ["Ag", "6c", 0, 0, 0.1079], ["Zn", "9d", 0.5, 0, 0.5], ["Zn", "18f", 0.2969, 0, 0], ["Zn", "18h", 0.1629, 0.8371, 0.4881]], "relaxed_in": "r²SCAN", "starting_structure": "a calculated one from the Alexandria database"}, "ground_state": {"method": "r²SCAN", "program": "dft", "energy_above_hull_meV_per_atom": 8, "magnetic_order": "none"}, "notes_on_the_results": {"notes": ["The free electrons' plasma energy is 5.17 eV (4.6 across c and 6.1 along c). The plasmon is given for light polarised along c, where the crystal conducts best. With the transitions between bands, the lowest plasmon lies at 11.45 eV, where that polarisation's ε₁ rises through zero and ε₂, with the free electrons' part, is 0.84.", "For light polarised along c, the ε₂ of the transitions between bands is already over 1 at 0.3 eV, the lowest energy that is looked at, so no onset is given. A clear window, in which it stays under 1 just above the plasmon, is looked for only where the plasmon lies under 5 eV.", "The absorption of a small sphere of it in water has no strong, clear peak between 0.5 and 5 eV, but rises to 113 μm² per μm³ by 5 eV. The sphere's plasmon needs ε₁ near −3.5 and a small ε₂."]}, "run_times": {"this_property": ["r²SCAN single point with independent-particle optics (19 atoms, 200 k-points, 223 bands, k·p interpolation between the k-points): 5.0 min on 4 vCPUs (Intel Xeon)."]}}